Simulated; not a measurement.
{"film": "amorphous Ga–Zn oxide (Ga:Zn = 1:2)", "atoms_in_a_cell": {"Ga": 24, "Zn": 48, "O": 84}, "method": "Plane-wave PAW calculations in our DFT code, on periodic amorphous cells of about 72 metal atoms, which a learned potential quenched and r²SCAN relaxed. The other methods are single points there, and the nuclei are at rest. DD-PBE0 has 1/ε∞ of exact exchange, and HISS is a double range-separated hybrid. DD-RSH-CAM has Thomas and Fermi's range here, counting the d shells, which isn't fitted to ε(q) as the published method's is. In the gaps that share is 0.302 and that range 1.29 Å⁻¹, while for ε∞ DD-PBE0's share is 1.11 over r²SCAN's ε∞ of the cell. The structures are from the one k-point (¼, ¼, ¼), and the levels and masses from a 2×2×2 mesh that includes Γ. Permittivities are by perturbation theory, with the field on a shifted 2×2×2 mesh. The middle of the smooth cutoff is at 540 eV, or 510 in the hybrids and 570 in TASK, and the ageing's trials were at 330.", "film's_making": "The film is modelled by 7 cubic, periodic and stoichiometric cells of 156 atoms, with no surface and no hydrogen of their own. A learned potential cooled each from a melt, at 30 K/ps from 1,900 to 700 K, at no pressure. Most compositions were cooled more slowly, but those like this one then tend to crystallise. 1 more of this film's cells was dropped for beginning to crystallise. r²SCAN relaxed the cells to zero pressure, though a cube keeps a shear stress of about 1 GPa, and aged them: it put a vacancy (neutral, and +2) or a proton at each O, or a hydride beside each metal atom, relaxed, undid that and relaxed again, and kept any form that was over 0.04 eV lower with no O–O or metal–metal bond. A wider search can still find lower ones. A sputtered or ALD film isn't made so, and its structure may differ.", "definitions": "The gap is from the highest filled level to the lowest empty one. The former is a localised tail state, so it isn't a Tauc gap. An edge's zero is the electrostatic potential within 0.5 Å of the O nuclei, less the free atom's, as a mean. It depends on the PAW datasets, so only changes between films in one method mean anything. Those aren't band offsets, since the zero moves with O's neighbours, as a core level does. The mass is the mean of three at the conduction band's minimum, with no carriers. The ions' part is harmonic and at fixed strain, and one soft mode can raise it greatly, so a film's is its cells' median. A metal atom is bonded to each O within 2.65 Å for In, 2.4 for Ga and 2.5 for Zn. The number of atoms that a state is spread over is the inverse of the sum of their shares' squares. Bragg strength is the mean of the three largest |⟨exp(ik·r)⟩|², and crystal-like atoms are counted by Steinhardt's q₆, each for the more ordered of the cations and the anions. A cell that passed 0.35 or 25% was dropped.", "known_errors": "In one cell of InGaZnO₄, Γ alone gave gaps within 0.05 eV (1.1%) of this mesh's in r²SCAN, TASK, HSE06, PBE0, DD-RSH-CAM and G₀W₀, and finer meshes raised r²SCAN's ε∞ by 0.4%. G₀W₀'s gap there, at Γ, was 21% wider from HSE06 than from r²SCAN. Before any ageing, eight cells of InGaZnO₄ that were three times as large had mean gaps at Γ 11 ± 4% narrower in r²SCAN and 7 ± 2% in HSE06 than eight of this size (with standard errors). So the gap isn't converged in size, probably since a larger cell holds a deeper tail state. In r²SCAN those cells were 1.3 ± 0.8% denser, and their mean bonds 0.1 to 0.2% longer. For ten cells drawn at random across the films, r²SCAN in VASP (at 600 eV, with its own PAW datasets) gave gaps at Γ 1.2 to 2.7% narrower than our DFT code's, and pressures of 0.8 to 1.1 GPa, which our DFT code's stiffnesses turn into 0.8 to 1.2% more volume. With harder datasets, at 750 eV and Γ alone, one of them had −0.6 GPa.", "lab_check": "Against measured films, r²SCAN's densities of InGaZnO₄, In₂O₃ and Ga₂O₃ were 2.3% off and the peaks of six bond lengths 0.9% (root mean squares), within our bars of 5 and 2%. Ten measured gaps, of eight compositions from In:Ga:Zn 1:0:1 to Ga₂O₃, were compared with the nearest of ours. On average HSE06's were 21% too narrow, which misses our bar of 15%, r²SCAN's 56%, TASK's 25% and those of G₀W₀ on r²SCAN 6%, while HISS's were 8% too wide, DD-PBE0's 9% and DD-RSH-CAM's 34%. A measured gap is an extrapolated onset, which leaves out the tail states that set these. HSE06's changes with composition were off by 18% of the measured changes (0.14 eV), within our bar of 50%. With no bar set, for InGaZnO₄ and Ga₂O₃ the root of DD-PBE0's ε∞ was 3 to 5% under the refractive index at 620 to 980 nm, and that ε∞ with the ions' part was 1 and 10% over the static permittivity. The masses and edges weren't checked.", "cell": 5, "structure_in_r²SCAN": {"cube's_side_Å": 12.67, "positions_Å": ["Ga 2.749 4.574 3.781", "Ga 7.190 7.110 6.054", "Ga 10.310 6.248 1.296", "Ga 6.614 10.800 7.355", "Ga 4.896 2.191 7.151", "Ga 9.920 12.003 4.329", "Ga 9.598 9.887 6.182", "Ga 10.092 0.672 1.190", "Ga 8.220 11.631 11.787", "Ga 0.288 1.355 12.306", "Ga 5.658 0.995 10.371", "Ga 7.732 1.847 3.080", "Ga 3.652 7.430 5.410", "Ga 6.797 6.680 9.597", "Ga 0.514 9.123 0.070", "Ga 11.924 4.873 8.458", "Ga 8.489 12.628 9.141", "Ga 1.482 12.637 6.836", "Ga 4.069 5.743 10.040", "Ga 0.116 10.390 4.676", "Ga 8.628 9.461 9.156", "Ga 9.670 2.651 8.335", "Ga 11.526 9.464 8.706", "Ga 2.213 8.806 2.836", "Zn 5.646 8.025 3.198", "Zn 4.331 5.696 1.502", "Zn 3.415 10.648 0.115", "Zn 1.032 6.060 1.253", "Zn 10.213 9.268 1.015", "Zn 1.997 3.581 11.743", "Zn 12.136 7.515 3.387", "Zn 0.929 6.364 10.909", "Zn 11.210 11.465 11.504", "Zn 7.522 3.755 5.774", "Zn 7.596 0.871 6.056", "Zn 4.675 5.176 6.605", "Zn 11.787 4.323 11.682", "Zn 12.229 1.502 9.495", "Zn 10.194 2.091 5.233", "Zn 4.894 1.642 3.830", "Zn 11.569 7.485 6.505", "Zn 8.839 3.802 1.081", "Zn 7.151 6.134 0.910", "Zn 5.665 3.955 11.773", "Zn 1.026 11.245 10.225", "Zn 0.988 5.448 5.810", "Zn 9.312 6.548 8.533", "Zn 8.728 4.605 11.126", "Zn 10.095 5.294 5.595", "Zn 1.662 9.574 7.378", "Zn 4.456 11.283 2.542", "Zn 3.449 0.878 12.111", "Zn 6.735 3.629 8.809", "Zn 2.226 2.558 5.397", "Zn 3.764 11.652 8.895", "Zn 2.553 3.980 8.430", "Zn 10.901 7.336 10.892", "Zn 4.448 12.147 5.753", "Zn 8.269 8.126 11.827", "Zn 6.891 10.237 4.380", "Zn 5.822 0.581 0.702", "Zn 2.185 6.850 8.114", "Zn 5.520 9.429 10.115", "Zn 7.385 5.273 3.494", "Zn 2.684 8.951 10.520", "Zn 11.185 12.453 7.370", "Zn 12.024 4.493 3.653", "Zn 5.044 7.572 12.069", "Zn 9.206 8.082 4.010", "Zn 2.008 12.577 3.856", "Zn 6.895 9.916 0.987", "Zn 12.111 11.723 1.904", "O 2.462 7.076 10.060", "O 3.028 10.120 1.963", "O 8.742 5.583 2.075", "O 1.162 8.014 1.474", "O 8.498 6.358 10.370", "O 6.171 1.135 2.498", "O 8.606 0.915 4.388", "O 5.324 2.027 11.944", "O 0.075 0.042 11.041", "O 7.602 12.376 7.565", "O 11.792 5.654 10.122", "O 1.313 0.951 5.306", "O 5.971 3.803 6.932", "O 1.996 1.927 0.001", "O 8.952 2.026 1.672", "O 3.714 5.597 8.178", "O 7.198 3.404 3.887", "O 4.087 0.039 10.480", "O 5.679 10.694 5.805", "O 0.252 0.254 8.166", "O 10.551 10.605 7.611", "O 0.812 8.740 4.092", "O 11.458 3.110 8.365", "O 5.896 6.174 2.519", "O 5.921 4.928 9.992", "O 4.548 5.673 12.285", "O 2.303 10.300 9.097", "O 0.953 5.171 7.751", "O 2.708 8.106 6.780", "O 12.039 6.291 5.023", "O 3.289 12.541 7.241", "O 7.333 8.195 4.482", "O 5.626 1.193 5.774", "O 12.607 7.842 11.609", "O 3.662 3.048 4.096", "O 8.911 11.043 10.056", "O 8.672 9.920 0.051", "O 10.053 0.866 8.787", "O 6.699 7.922 0.370", "O 0.668 11.447 3.268", "O 10.187 4.695 12.616", "O 11.974 10.318 10.189", "O 10.115 8.304 9.266", "O 1.066 3.998 4.427", "O 7.482 6.715 7.845", "O 8.572 3.571 9.464", "O 5.985 9.953 2.692", "O 5.672 1.962 8.809", "O 2.956 5.666 5.315", "O 12.496 2.673 11.064", "O 10.379 7.989 2.556", "O 9.801 8.057 5.877", "O 3.883 12.525 3.921", "O 8.547 10.918 5.029", "O 6.718 11.654 0.131", "O 4.329 9.320 11.645", "O 7.408 0.421 10.551", "O 1.750 10.152 11.849", "O 10.517 3.779 4.519", "O 5.136 7.356 10.028", "O 9.778 12.553 12.232", "O 5.373 6.823 5.808", "O 11.812 10.305 0.563", "O 7.363 4.454 12.598", "O 10.207 12.037 2.501", "O 10.977 10.356 4.766", "O 11.930 5.788 2.179", "O 3.001 4.180 10.288", "O 7.335 8.669 10.176", "O 3.712 8.062 3.709", "O 9.981 7.495 12.618", "O 8.151 5.642 5.309", "O 3.181 2.839 7.065", "O 8.778 2.553 6.700", "O 2.632 5.411 2.198", "O 4.063 12.328 0.834", "O 5.480 10.713 8.770", "O 8.006 9.560 7.426", "O 10.860 0.364 5.582", "O 0.877 5.036 12.332", "O 10.655 5.777 7.424", "O 11.945 0.929 1.099", "O 0.008 8.411 7.751", "O 1.068 10.922 6.162"], "greatest_shear_stress_from_being_held_cubic_GPa": 1.1}, "network_in_r²SCAN": {"percent_of_atoms_by_their_number_of_bonds": {"Ga": {"4": 75, "5": 21, "6": 4}, "Zn": {"3": 6, "4": 90, "5": 4}, "O": {"3": 51, "4": 48, "5": 1}}, "bonds'_quartiles_Å": {"Ga–O": [1.836, 1.865, 1.895], "Zn–O": [1.928, 1.968, 2.037]}, "percent_of_linked_polyhedra_that_share": {"a corner": 85, "an edge": 15, "a face": 0}, "radius_of_a_cell's_widest_void_to_the_nuclei_Å": 2.6, "Bragg_strength": 0.18, "percent_of_crystal-like_atoms": 0, "mean_Bader_charges_e": {"Ga": 1.94, "Zn": 1.31, "O": -1.3}}, "edge_states_in_HSE06": {"highest_filled": {"atoms_that_it_is_spread_over": 6, "percent_on": {"Ga": 1, "Zn": 16, "O": 82}}, "lowest_empty": {"atoms_that_it_is_spread_over": 138, "percent_on": {"Ga": 14, "Zn": 39, "O": 47}}}, "warnings_on_these_values": ["permittivities: soft_polar_mode"], "values": {"gap, in eV": {"r²SCAN": 1.56, "TASK": 2.61, "HSE06": 2.77, "HISS": 3.66, "DD-PBE0": 3.98, "DD-RSH-CAM": 4.77, "G₀W₀ on r²SCAN": 3.38}, "valence edge against a reference at the O atoms, in eV": {"r²SCAN": -9.98, "TASK": -10.44, "HSE06": -10.85, "HISS": -11.86, "DD-PBE0": -11.65, "DD-RSH-CAM": -12.47}, "conduction edge against a reference at the O atoms, in eV": {"r²SCAN": -8.42, "TASK": -7.83, "HSE06": -8.08, "HISS": -8.2, "DD-PBE0": -7.66, "DD-RSH-CAM": -7.7}, "electron's effective mass, in m₀": {"r²SCAN": 0.275, "TASK": 0.34, "HSE06": 0.306}, "optical permittivity ε∞": {"r²SCAN": 3.67, "DD-PBE0": 3.22}, "ions' part of the static permittivity": {"r²SCAN": 7.0}, "density, in g/cm³": {"r²SCAN": 5.03}, "mean Ga–O bond, in Å": {"r²SCAN": 1.885}, "mean Zn–O bond, in Å": {"r²SCAN": 1.99}, "mean number of bonds of Ga": {"r²SCAN": 4.29}, "mean number of bonds of Zn": {"r²SCAN": 3.98}, "mean number of bonds of O": {"r²SCAN": 3.5}}, "ageing_in_r²SCAN": {"trials": 324, "of_which_lowered_the_cell": 0, "lower_forms_taken": 0, "each_cell's_fall_in_energy_eV": [0.0], "like_trials_afterwards_at_random_sites": 24, "falls_of_over_0.04_eV_in_those": []}, "note_on_the_runs": "A run of the ageing, or of its test, holds dozens to hundreds of relaxations, of which only the longest gives the steps and atoms below. A figure in a warning there is one run's.", "run_times": ["anneals by molecular dynamics, and relaxations with a learned potential, and not DFT, 5 runs (156 atoms): 131 to 1,060 s each on one shared H100.", "r²SCAN relaxation of the atoms and the volume, in our DFT code (156 atoms): 36 s on 16 vCPUs (AMD EPYC).", "r²SCAN relaxations that age the cell, in our DFT code (156 atoms): 833 s on one H200.", "permittivities by perturbation theory, in r²SCAN and then DD-PBE0, in our DFT code (156 atoms): 150 s on one H200.", "single points in r²SCAN, TASK, HSE06, HISS, DD-PBE0, DD-RSH-CAM, with the search for lower states, in our DFT code (156 atoms): 158 s on one H200.", "G₀W₀ on r²SCAN, in our DFT code (156 atoms): 43 s on one H200.", "effective masses by perturbation theory, in r²SCAN, TASK and HSE06, in our DFT code (156 atoms): 21 s on one H200.", "r²SCAN relaxations that test the cell's ageing, in our DFT code (155 atoms): 88 s on one H200."]}